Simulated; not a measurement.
{"formula": "Ba3Nb2S7", "space_group": "I4/mmm", "property": "band gap", "method": {"name": "HSE06, without phonons or spin–orbit coupling", "program": "dft", "known_error": "In our tests HSE06 closed several narrow gaps, of up to 0.3 eV, and an optical one of 0.75 eV. A zero can also be false where the real crystal has a lower symmetry."}, "notes": ["The calculation keeps the crystal's symmetry, so it could miss a gap that needs orbitals or charges to order, or atoms to pair."], "values": {"band_gap_eV": 0.0}, "structure": {"cell": {"a": 4.822, "c": 25.423}, "sites": [["Ba", "2a", 0, 0, 0], ["Ba", "4e", 0, 0, 0.1831], ["Nb", "4e", 0, 0, 0.4042], ["S", "2b", 0, 0, 0.5], ["S", "4e", 0, 0, 0.3042], ["S", "8g", 0, 0.5, 0.0956]], "relaxed_in": "r²SCAN+rVV10", "starting_structure": "a calculated one from the Alexandria database"}, "ground_state": {"method": "r²SCAN+rVV10", "program": "dft", "energy_above_hull_meV_per_atom": 16, "band_gap_eV": 0.0, "magnetic_order": "none"}, "run_times": {"this_property": ["HSE06 single point with band energies (12 atoms, 64 k-points, bands at 3 k-points): 18 min on 16 vCPUs (AMD EPYC).", "HSE06 single point (12 atoms, 64 k-points): 24 min on 16 vCPUs (AMD EPYC).", "Together these used 11 vCPU-hours."]}}